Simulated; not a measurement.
{"formula": "BaRh2InGa", "space_group": "P4/nmm", "property": "relaxed structure and formation energy", "method": {"name": "r²SCAN", "program": "dft", "known_error": "On alloys and other crystals with few anions or none in our tests, it missed measured formation enthalpies by 0.05 eV per atom and volumes by 1.5% on average. Its competing phases and elements may have used any of our builds. Put on one zero, their energies agreed within 0.13 meV per atom in nine of ten, but about one magnetic run in fifty ended in another state."}, "notes": ["A learned potential took the relaxation's first steps, and DFT finished it. No distortion of lower symmetry was looked for, except any that an order of spins or orbitals brings, so the crystal may be unstable against one.", "The hull is built from a list of measured and predicted phases of these elements, in the same method. Most of those were relaxed by a learned potential and then loosely by DFT, which in a few left the potential's cell as it was.", "In our tests the cohesive energies of 22 transition metals missed by 0.4 eV per atom on average, and a compound carries its elements' errors in proportion.", "The states at the Fermi level are averaged over about 0.1 eV.", "A label such as Rh1 counts that element's sites, in the structure's order.", "The formation energy is relative to bcc Ba, fcc Rh, tetragonal In and α-Ga.", "Our list of phases has no other structure of this formula, so none was compared."], "structure": {"origin_choice": 2, "cell": {"a": 4.477, "c": 10.755}, "sites": [["Ba", "2c", 0.25, 0.25, 0.2312], ["Rh", "2a", 0.75, 0.25, 0], ["Rh", "2c", 0.25, 0.25, 0.6459], ["In", "2b", 0.75, 0.25, 0.5], ["Ga", "2c", 0.25, 0.25, 0.8921]], "relaxed_in": "r²SCAN", "before_relaxation": {"source": "a calculated one from the Open Quantum Materials Database", "space_group": "P4/nmm", "origin_choice": 2, "cell": {"a": 4.53, "c": 10.815}, "sites": [["Ba", "2c", 0.25, 0.25, 0.232], ["Rh", "2a", 0.75, 0.25, 0], ["Rh", "2c", 0.25, 0.25, 0.6459], ["In", "2b", 0.75, 0.25, 0.5], ["Ga", "2c", 0.25, 0.25, 0.8913]]}}, "values": {"formation_energy_eV_per_atom": -0.594, "energy_above_hull_meV_per_atom": 43, "cohesive_energy_eV_per_atom": 4.23, "band_gap_eV": 0.0, "states_at_fermi_level_per_eV_per_atom": 0.48, "unenhanced_sommerfeld_coefficient_mJ_per_K2_per_mol_of_atoms": 1.13, "density_g_per_cm3": 8.13, "volume_Å3_per_atom": 21.56, "magnetic_order": "none", "dimensions_of_bonding": 3, "is_polar": false, "nearest_neighbours_Å": {"Rh–Ga": 2.52, "Rh–In": 2.73, "Ba–Rh": 3.35}, "neighbours": {"Ba": "8 Rh (4 at 3.35 and 4 at 3.43 Å), 5 Ga (4 at 3.43 and 1 at 3.65 Å) and 4 In at 3.66 Å", "Rh1": "4 Ga at 2.52 Å, 4 Rh at 3.17 Å and 4 Ba at 3.35 Å", "Rh2": "1 Ga at 2.65 Å, 4 In at 2.73 Å and 4 Ba at 3.43 Å", "In": "4 Rh at 2.73 Å, 4 In at 3.17 Å and 4 Ba at 3.66 Å [distorted cuboctahedron]", "Ga": "5 Rh (4 at 2.52 and 1 at 2.65 Å) and 4 Ba at 3.43 Å"}, "shortest_distances_of_other_pairs_Å": {"Ga–Ga": 3.93}, "lowest_mixture_of_other_formulas": [{"formula": "BaRh2Ga2", "space_group": "Fddd", "share_of_atoms": 0.5, "formation_energy_eV_per_atom": -0.747, "structure_is_by_analogy": true}, {"formula": "Ba3Rh4In4", "space_group": "I-43m", "share_of_atoms": 0.367, "formation_energy_eV_per_atom": -0.53, "structure_is_from": "OQMD"}, {"formula": "RhIn", "space_group": "Pm-3m", "share_of_atoms": 0.133, "formation_energy_eV_per_atom": -0.515, "structure_is_from": "the Materials Project"}], "energy_above_that_mixture_meV_per_atom": 43}, "notes_on_the_results": {"notes": ["No lower state came from starting with parallel or opposed spins."]}, "run_times": {"relaxation_and_ground_state": ["The learned potential PET-MAD, first guess at the structure, which DFT may not use (10 atoms): 13 s on 4 vCPUs (AMD EPYC).", "r²SCAN single point, 9 runs: from 10 s (10 atoms, 144 k-points, light settings) to 41 s (20 atoms, 72 k-points, spin-polarised, light settings) on 4 vCPUs (AMD EPYC), summing to 3.4 min.", "r²SCAN single point, 2 runs (20 atoms, 72 k-points, spin-polarised, light settings): 15 to 18 s each on 16 vCPUs (AMD EPYC).", "r²SCAN relaxation (10 atoms, 196 k-points, 5 steps): 9 s on 16 vCPUs (AMD EPYC).", "r²SCAN single point with band energies (10 atoms, 196 k-points, bands at 121 k-points): 14 s on 16 vCPUs (AMD EPYC).", "Together these used 29 vCPU-minutes."]}}